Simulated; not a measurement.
{"formula": "Hf3Pd4Sb4", "space_group": "I-42m", "property": "infrared spectrum", "method": {"name": "r²SCAN, from the harmonic vibrations at Γ and the Born charges", "program": "dft", "known_error": "In our tests of r²SCAN on 200 measured infrared and Raman lines of 41 crystals, half of the frequencies were within 1.6% and nine in ten within 7%, soft ones worst, but no intensity was compared with a measurement."}, "notes": ["By symmetry, the optical modes are 3A1 + 2B1, seen in Raman spectra alone; 5B2 + 9E, seen in both Raman and infrared spectra; and 2A2, seen in neither.", "Only a few kinds of bond are examined in naming a mode's motion, so it may also stretch others.", "The lines are at their harmonic, transverse frequencies. Stability away from Γ wasn't calculated. Intensities are areas, averaged over directions and for a mole of the formula as it's written. A relative one has the largest as 100, and is null where symmetry forbids the line. Brackets give the direction of the field that is absorbed. Only the main shares of the kinetic energy are given.", "The values leave out spin–orbit coupling."], "caution": "The crystal's structure or ground state is in some doubt; see the notes after the results.", "structure": {"cell": {"a": 6.326, "c": 12.442}, "sites": [["Hf", "2a", 0, 0, 0], ["Hf", "4d", 0, 0.5, 0.25], ["Pd", "8i", 0.2393, 0.2393, 0.1292], ["Sb", "4c", 0, 0.5, 0], ["Sb", "4e", 0, 0, 0.2608]], "relaxed_in": "r²SCAN", "starting_structure": "a calculated one from the Open Quantum Materials Database"}, "values": {"infrared_active_lines": 14, "strongest_line_cm-1": 186, "its_intensity_km_per_mol": 549, "total_intensity_km_per_mol": 1282, "highest_polar_longitudinal_frequency_cm-1": 205, "lines": [{"frequency_cm-1": 92, "symmetry": "E (⊥ c)", "relative_intensity": 0, "raman_active": true, "kinetic_energy": "Sb 52%, Pd 27%, Hf 21%"}, {"frequency_cm-1": 100, "symmetry": "A1", "relative_intensity": null, "raman_active": true, "kinetic_energy": "Sb 69%, Pd 31%"}, {"frequency_cm-1": 102, "symmetry": "E (⊥ c)", "relative_intensity": 4, "raman_active": true, "kinetic_energy": "Hf 57%, Pd 39%"}, {"frequency_cm-1": 108, "symmetry": "B2 (∥ c)", "relative_intensity": 0, "raman_active": true, "kinetic_energy": "Hf 65%, Sb 35%"}, {"frequency_cm-1": 110, "symmetry": "E (⊥ c)", "relative_intensity": 0, "raman_active": true, "kinetic_energy": "Sb 49%, Hf 42%"}, {"frequency_cm-1": 113, "symmetry": "B1", "relative_intensity": null, "raman_active": true, "kinetic_energy": "Hf 69%, Pd 31%"}, {"frequency_cm-1": 117, "symmetry": "A2", "relative_intensity": null, "raman_active": false, "kinetic_energy": "Sb 51%, Pd 49%"}, {"frequency_cm-1": 119, "symmetry": "E (⊥ c)", "relative_intensity": 1, "raman_active": true, "kinetic_energy": "Sb 50%, Hf 30%, Pd 20%"}, {"frequency_cm-1": 125, "symmetry": "E (⊥ c)", "relative_intensity": 9, "raman_active": true, "kinetic_energy": "Sb 44%, Hf 37%, Pd 20%"}, {"frequency_cm-1": 132, "symmetry": "B2 (∥ c)", "relative_intensity": 1, "raman_active": true, "kinetic_energy": "Hf 39%, Pd 34%, Sb 27%"}, {"frequency_cm-1": 163, "symmetry": "B2 (∥ c)", "relative_intensity": 12, "raman_active": true, "kinetic_energy": "Pd 40%, Sb 34%, Hf 26%"}, {"frequency_cm-1": 164, "symmetry": "B1", "relative_intensity": null, "raman_active": true, "kinetic_energy": "Pd 69%, Hf 31%"}, {"frequency_cm-1": 165, "symmetry": "A1", "relative_intensity": null, "raman_active": true, "kinetic_energy": "Pd 99%", "motion": "stretches Pd–Sb"}, {"frequency_cm-1": 167, "symmetry": "E (⊥ c)", "relative_intensity": 19, "raman_active": true, "kinetic_energy": "Sb 54%, Hf 33%"}, {"frequency_cm-1": 181, "symmetry": "B2 (∥ c)", "relative_intensity": 13, "raman_active": true, "kinetic_energy": "Sb 44%, Pd 31%, Hf 25%"}, {"frequency_cm-1": 185, "symmetry": "A1", "relative_intensity": null, "raman_active": true, "kinetic_energy": "Pd 69%, Sb 31%", "motion": "stretches Pd–Sb"}, {"frequency_cm-1": 186, "symmetry": "E (⊥ c)", "relative_intensity": 100, "raman_active": true, "kinetic_energy": "Pd 65%, Sb 22%", "motion": "stretches Pd–Sb"}, {"frequency_cm-1": 187, "symmetry": "B2 (∥ c)", "relative_intensity": 51, "raman_active": true, "kinetic_energy": "Pd 65%, Sb 26%", "motion": "stretches Pd–Sb"}, {"frequency_cm-1": 191, "symmetry": "A2", "relative_intensity": null, "raman_active": false, "kinetic_energy": "Pd 51%, Sb 49%", "motion": "stretches Pd–Sb"}, {"frequency_cm-1": 191, "symmetry": "E (⊥ c)", "relative_intensity": 16, "raman_active": true, "kinetic_energy": "Sb 43%, Pd 40%, Hf 16%", "motion": "stretches Pd–Sb"}, {"frequency_cm-1": 204, "symmetry": "E (⊥ c)", "relative_intensity": 4, "raman_active": true, "kinetic_energy": "Sb 48%, Pd 39%", "motion": "stretches Pd–Sb"}]}, "ground_state": {"method": "r²SCAN", "program": "dft", "energy_above_hull_meV_per_atom": 0, "magnetic_order": "none"}, "notes_on_the_results": {"notes": ["The Born charges, as means over directions and each element's atoms, are 2.87 for Hf, −2.71 for Pd and 0.55 for Sb. A line's dipole needn't follow from the mean Born charges, since their principal values run from 2.23 to 3.31 for Hf and from −0.09 to 1.13 for Sb.", "The remaining notes are on the crystal's structure and ground state.", "Without spin–orbit coupling, a narrow gap in r²SCAN of a compound of Sb, Te, Hg or Tl can be too wide as well as too narrow."]}, "run_times": {"this_property": ["r²SCAN DFPT Γ-point phonons, permittivity and Born charges with their ground state (11 atoms, 5×5×5 k-mesh, further k-points of its own for the field's response): 92 s on 16 vCPUs (AMD EPYC)."]}}